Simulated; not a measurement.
{"formula": "ErPdGa", "space_group": "Pnma", "property": "electric field gradients and quadrupole couplings", "method": {"name": "r²SCAN", "program": "our DFT code", "known_error": "In our tests on 74 crystals, 83 quadrupole couplings of various elements lay typically 10% from the measured ones, and within 25% four times in five, though small ones can be far off."}, "notes": ["The gradients are for atoms at rest. Vzz is the tensor's principal value of largest size. A coupling is the size of eQVzz/h, for the isotope's tabulated quadrupole moment Q (Stone, IAEA, INDC(NDS)-0833, 2021).", "The gradient at Pd is what is left of large parts that cancel. In our repeats of gradients over 0.3 × 10²¹ V/m² that passed our other checks, our DFT code's and VASP's sizes differed by over a quarter at 3 of 36 sites of Pd and 12 of 55 of Pt.", "In our tests on five metals of lanthanides with 4f in the core, each relaxed in both codes, our DFT code's and VASP's gradients at atoms other than the lanthanide and Pt differed by up to a quarter, and small ones and their asymmetries by more.", "Any hyperfine field from the 4f moments of Er is left out.", "The remaining notes are on the crystal's structure and ground state.", "Er is calculated as trivalent, with its 4f electrons held in the core, so their moment and levels are left out. Its PAW file is pslibrary's, regenerated with an added f projector that was set by agreement with VASP."], "caution": "Some of these results are doubtful; see the notes after them.", "values": {"sites": {"Er": {"Vzz_1e21_V_per_m2": null}, "Pd": {"Vzz_1e21_V_per_m2": 11.4, "asymmetry": 0.29, "isotope": "105Pd", "quadrupole_coupling_size_MHz": 182, "highest_NQR_line_MHz": 53.8}, "Ga": {"Vzz_1e21_V_per_m2": 7.66, "asymmetry": 0.14, "Vzz_axis": "along a (towards a neighbouring Pd)", "isotope": "69Ga", "quadrupole_coupling_size_MHz": 31.7, "highest_NQR_line_MHz": 15.9}}}, "structure": {"cell": {"a": 6.841, "b": 4.418, "c": 7.55}, "sites": [["Er", "4c", 0.0155, 0.25, 0.2007], ["Pd", "4c", 0.2816, 0.25, 0.9054], ["Ga", "4c", 0.1795, 0.25, 0.577]], "relaxed_in": "r²SCAN", "starting_structure": "a calculated one from the Materials Project"}, "ground_state": {"method": "r²SCAN", "program": "our DFT code", "energy_above_hull_meV_per_atom": 0, "magnetic_order_without_4f_moments": "none"}, "notes_on_the_results": {"notes": ["In 10²¹ V/m², Vzz comes out as +4.9 (asymmetry 0.48) at Er. That isn't given as a value, since the 4f electrons are frozen as a round shell, which leaves out their own gradient.", "Among the atoms of Ga, Vzz lies along 2 different directions.", "By Löwdin's projections, Ga's p orbital along the axis of Vzz holds 0.75 electrons, and the two across it 0.88 each on average. These counts move charge from anions to cations, so they compare only between sites with like neighbours, and to about 0.03 electron. In our tests an imbalance of under 0.2 electron followed the gradient poorly.", "At Pd, a coarser mesh of k-points may change the gradient by up to a quarter, or by 0.04 × 10²¹ V/m² where it is small.", "The remaining notes are on the crystal's structure and ground state.", "Learned potentials relaxed some other structures of this formula and put them higher, and DFT didn't calculate them, so one may still be lower."]}, "run_times": {"this_property": ["Our DFT code, r²SCAN single point with electric field gradients, 2 runs (12 atoms): 14 s (400 k-points) and 23 s (840 k-points) on 16 vCPUs (AMD EPYC).", "Our DFT code, r²SCAN single point (12 atoms, 400 k-points): 19 s on 16 vCPUs (AMD EPYC).", "Together these used 15 vCPU-minutes."]}}